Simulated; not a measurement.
{"formula": "La3ZrSb5", "space_group": "P6_3/mcm", "property": "Raman spectrum", "method": {"name": "harmonic modes at Γ, from force constants by displacements in r²SCAN+rVV10", "program": "The DFT code, with our own scripts for the modes and their symmetries", "known_error": "In our tests on 8 metals, half of 23 measured Raman lines were met within 2.1%, but three were 13 to 15% off."}, "notes": ["Only a few kinds of bond are examined in naming a mode's motion, so it may also stretch others.", "The lines' areas aren't calculated.", "The k-points can move a metal's low modes far: in our tests a denser mesh raised one by half in one metal, and made a large imaginary one real in another.", "The values leave out spin–orbit coupling."], "caution": "Some of these results are doubtful; see the notes after them.", "structure": {"cell": {"a": 9.634, "c": 6.373}, "sites": [["La", "6g", 0.3829, 0, 0.25], ["Zr", "2b", 0, 0, 0], ["Sb", "4d", "1/3", "2/3", 0], ["Sb", "6g", 0.7414, 0, 0.25]], "relaxed_in": "r²SCAN+rVV10", "starting_structure": "a calculated one from the Materials Project"}, "values": {"lines_allowed_by_symmetry": 10, "strongest_line_cm-1": null, "strongest_line_percent_of_area": null, "strongest_line_efficiency_1e-9_per_cm_per_sr": null, "total_efficiency_1e-9_per_cm_per_sr": null, "lines": [{"frequency_cm-1": 76, "symmetry": "E2g", "kinetic_energy_and_motion": "La 66%, Sb 34%"}, {"frequency_cm-1": 78, "symmetry": "E2g", "kinetic_energy_and_motion": "Sb 58%, La 42%"}, {"frequency_cm-1": 86, "symmetry": "E1g", "kinetic_energy_and_motion": "Sb 56%, La 44%"}, {"frequency_cm-1": 104, "symmetry": "E1g", "kinetic_energy_and_motion": "Sb 97%"}, {"frequency_cm-1": 116, "symmetry": "A1g", "kinetic_energy_and_motion": "La 96%"}, {"frequency_cm-1": 118, "symmetry": "E2g", "kinetic_energy_and_motion": "Sb 57%, La 43%"}, {"frequency_cm-1": 129, "symmetry": "E1g", "kinetic_energy_and_motion": "La 54%, Sb 46%"}, {"frequency_cm-1": 134, "symmetry": "E2g", "kinetic_energy_and_motion": "Sb 99%; stretches Zr–Sb"}, {"frequency_cm-1": 144, "symmetry": "A1g", "kinetic_energy_and_motion": "Sb 96%; stretches Zr–Sb"}, {"frequency_cm-1": 144, "symmetry": "E2g", "kinetic_energy_and_motion": "Sb 52%, La 48%"}], "optical_modes_by_where_symmetry_allows_them": {"Raman": "2A1g + 3E1g + 5E2g", "infrared": "3A2u + 5E1u", "neither Raman nor infrared": "3A2g + B1g + 4B1u + 2B2g + 2B2u + 4E2u"}}, "ground_state": {"method": "r²SCAN+rVV10", "program": "dft", "energy_above_hull_meV_per_atom": 0, "magnetic_order": "none"}, "notes_on_the_results": {"notes": ["In r²SCAN+rVV10 the crystal has no gap, so any laser would be in resonance.", "A separate calculation of its harmonic spectrum, by frozen waves, found no imaginary mode at its own wavevectors."]}, "run_times": {"this_property": ["r²SCAN+rVV10 finite-difference Γ-point phonons with their ground state (18 atoms, 200 k-points): 9.5 min on 16 vCPUs (AMD EPYC)."]}}